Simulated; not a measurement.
{"formula": "Ni3AuBi8", "space_group": "R-3", "property": "Mössbauer parameters", "of": {"nucleus": "197Au"}, "method": {"name": "r²SCAN", "program": "dft", "known_error": "Those of linear gold(I) were 11 to 38% too small, and those of square-planar gold(III) up to 1.9 mm/s off, most of all where the measured one is near zero."}, "notes": ["Spin–orbit coupling is left out, which can move the gradients at and beside Au and Bi. In our tests it moved some heavy elements' by next to nothing, and Bi's in Bi₂Se₃ by over half.", "The line was fitted to shifts from −1.47 to +2.45 mm/s, so one outside that range may be further off."], "values": {"sites": {"Au": {"isomer_shift_mm_per_s": null, "quadrupole_splitting_mm_per_s": 0.84, "Vzz_1e21_V_per_m2": 7.92, "asymmetry": 0, "Vzz_axis": "along c"}}}, "structure": {"cell": {"a": 9.493, "c": 11.283}, "sites": [["Ni", "9d", 0.5, 0, 0.5], ["Au", "3b", 0, 0, 0.5], ["Bi", "6c", 0, 0, 0.1363], ["Bi", "18f", 0.0108, 0.2721, 0.6267]], "relaxed_in": "r²SCAN", "starting_structure": "a calculated one, made by putting other elements into a structure from the Materials Project or the Crystallography Open Database and relaxing it with the learned potential PET-OMat"}, "ground_state": {"method": "r²SCAN", "program": "dft", "energy_above_hull_meV_per_atom": 43, "magnetic_order": "none"}, "notes_on_the_results": {"notes": ["The parameters are for atoms at rest. Velocities are for the γ ray of 77.3 keV. The splitting has the sign of eQVzz, for the ground level's tabulated quadrupole moment Q of +547 mb (Stone, IAEA, INDC(NDS)-0833, 2021).", "At Au the isomer shift comes out as +3.12 mm/s.", "By Löwdin's projections in the DFT code, Au's d orbitals hold 9.62 electrons, and dxy + dx²−y² − (dxz + dyz)/2 − dz² is −0.05, with z along the axis of Vzz. These counts move charge from anions to cations, so they compare only between sites with like neighbours, and to about 0.03 electron. A positive imbalance makes Vzz more positive, but uneven p orbitals, which aren't counted, often outweigh it.", "The isomer shift is against a source in Pt, from the density at the nucleus by a straight line that is fitted to the measured shifts of 12 sites. It misses those by nearly a fifth of their range, so the shift isn't given as a value."]}, "run_times": {"this_property": ["r²SCAN single point with electric field gradients (12 atoms, 686 k-points): 2.5 min on 4 vCPUs (Intel Xeon).", "r²SCAN single point with electric field gradients on a coarser k-mesh as a check (12 atoms, 324 k-points): 75 s on 4 vCPUs (Intel Xeon).", "r²SCAN single point (12 atoms, 324 k-points): 22 s on 16 vCPUs (AMD EPYC).", "Together these used 21 vCPU-minutes."]}}